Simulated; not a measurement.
{"formula": "SrCuSb", "space_group": "P6_3/mmc", "property": "point defect", "of": {"defect": "Cr on Cu's site"}, "method": {"name": "r²SCAN+rVV10 supercell at one k-point, searched from several starting structures in PBEsol, corrected for its size, and set against HSE06's band edges", "program": "VASP 6.6.1, with our DFT code for the band edges and the permittivity, and pydefect 0.10.1 for the correction", "known_error": "Twenty-nine levels of Ti to Cu, nearly all in tetrahedral semiconductors, were 0.2 eV from measured ones on average, but both in gaps of over 3.5 eV were 0.8 too high; formation energies were 0.5 eV off for Schottky and Frenkel pairs, nearly all in halides, and a like calculation of neutral oxygen vacancies was 0.8 eV off; those tests had no host whose gap r²SCAN closes."}, "notes": ["Where Cr has a partly filled d or f shell, its levels are less sure, since r²SCAN misplaces such a shell."], "caution": "Some of these results are doubtful; see the notes after them.", "structure": {"cell": {"a": 4.494, "c": 8.806}, "sites": [["Sr", "2a", 0, 0, 0], ["Cu", "2c", "1/3", "2/3", 0.25], ["Sb", "2d", "1/3", "2/3", 0.75]], "relaxed_in": "r²SCAN+rVV10", "starting_structure": "a calculated one from the Materials Project"}, "values": {"host_band_gap_eV": 0.4, "stable_charges": [0], "transition_levels": [], "formation_energy_with_fermi_level_at_valence_band_top_eV": {"+1": 1.27, "0": 0.74}, "formation_energy_with_fermi_level_in_mid_gap_eV": 0.74, "growth_for_these_energies": {"favours_the_defect": "most", "chemical_potentials_from_elements_at_0_K_eV": {"Cr": 0.0, "Cu": -0.17}, "in_equilibrium_with": ["elemental Cr", "solid SrSb (structure by analogy)"]}, "unpaired_electrons": {"0": 5}}, "ground_state": {"method": "r²SCAN+rVV10", "program": "our DFT code", "energy_above_hull_meV_per_atom": 0, "magnetic_order": "none"}, "notes_on_the_results": {"notes": ["Charges from +3 to −1 were calculated, in a supercell of 48 atoms whose images lie 11.8 Å apart. There, at one mean-value k-point, away from Γ, VASP relaxed 30 defect structures with PBEsol, and then, with r²SCAN+rVV10, the best at each charge that the defect held. A relaxation stops, often at its first step in the second functional, once it is predicted to gain under 4 meV more in the first or 8 meV in the second, and that gain is counted. One that runs out of steps may have up to 50 meV left. The size correction (after Kumagai and Oba) uses a static permittivity of 16.2 to 18.4 by axis. That permittivity may not be converged.", "Aligned by the mean electrostatic potential, HSE06's valence-band top lies 0.24 eV below r²SCAN+rVV10's, and its conduction-band bottom 0.13 eV above r²SCAN+rVV10's, whose gap is 0.03 eV with the supercell's settings. Since its bands meet or nearly do, r²SCAN+rVV10's edges needn't be the same states as HSE06's, so whatever rests on them is rough. Spin–orbit coupling is left out, and may narrow that gap by up to a few tenths of an eV. Unless it is said below, a deep level stays put while those edges move, so its depth changes by that edge's shift.", "The defect is neutral at every Fermi level, with no level in the gap.", "At a charge of 0, with five unpaired electrons and 92% of the atoms' spin on one Cr, it has 3 Sb at 2.67 Å, where Cu had 3 Sb at 2.59 Å.", "These numbers aren't settled, and are only for information. With the Fermi level at the valence-band top, the formation energy came out at 5.80 eV at a charge of +3.", "With the Fermi level at the valence-band top, the formation energy is 4.01 eV at a charge of −1. By these runs that charge is never stable, and in a larger cell the defect may not keep it.", "At a charge of +1, where it isn't stable, the last carriers may be the band's own, which only so small a cell holds near the defect. Only the nearest neighbours are listed, so longer bonds may be left out.", "The remaining notes are on the crystal's structure and ground state.", "In r²SCAN+rVV10, a gap as narrow as this crystal's is often half the real one, or less.", "Spin–orbit coupling takes the ground state's density of states at the Fermi level from 0.00 to 0.09 per eV per atom."]}, "run_times": {"this_property": ["Our DFT code, r²SCAN single point, 2 runs (6 atoms): 6 s (75 k-points) and 8 s (405 k-points) on 4 vCPUs (AMD EPYC).", "Our DFT code, r²SCAN single point with band energies, 4 runs (6 atoms, 196 k-points): from 8 s (bands at 12 k-points) to 12 s (bands at 77 k-points) on 4 vCPUs (AMD EPYC), summing to 36 s.", "Our DFT code, HSE06 single point with band energies, 2 runs (6 atoms, 108 k-points): 23 s (bands at 1 k-point) and 45 s (bands at 3 k-points) on 16 vCPUs (AMD EPYC).", "Our DFT code, r²SCAN DFPT Γ-point phonons, permittivity and Born charges with their ground state (6 atoms, 405 k-points, 1,372-point k-mesh for the density and further k-points of its own for the field's response): 2.2 min on 16 vCPUs (AMD EPYC).", "pydefect, finite-size charge corrections, 33 runs: 1 to 3 s each on 4 vCPUs, summing to 69 s.", "Its runs, timed or not, include those on the perfect crystal, and any on an element, but not those behind its hull of competing phases."]}}